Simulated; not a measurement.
{"formula": "BaVSi2O7", "space_group": "I4/m", "property": "surface energy and band edges", "of": {"face": "(1 0 3)", "termination": "O, with O at 0.17 Å, O at 0.98 Å and BaSiO at 1.47 Å beneath it as cut"}, "method": {"name": "r²SCAN+U (U = 1 eV on V) on a slab, with HSE06 for the band edges that are marked so", "program": "dft", "known_error": "Magnets with a gap are untested, and on ten faces of other crystals ionisation energies were on average 0.8 eV too low in r²SCAN and 0.4 eV off in HSE06, and up to 1.7 and 1.1 too low. No slab in those tests had a U."}, "notes": ["The slab was started in the crystal's magnetic order, and no other was tried at the face.", "The band edges are the crystal's own, and leave out the face's states in the gap.", "The moments are sizes, for each element's outermost atoms, however deep those lie. Each is within a sphere whose radius is about 0.4 of its atom's shortest bond, so a change in that bond at the face changes the value by that alone.", "The cut isn't flat, but goes round some atoms.", "The cut breaks 21.2 Ba–O (2.77 to 3.29 Å) and 4.7 V–O (1.96 Å) bonds per nm², for the two new faces together.", "The slab is bare and stoichiometric. A learned potential (PET-OMat) chose its cut and starting positions, from which r²SCAN+U relaxed it, with its middle held. A reconstruction may have been missed.", "The remaining notes are on the crystal's structure and ground state.", "A real form can lie above another if it is made at high pressure or temperature. DFT can also misrank two forms, as r²SCAN puts rutile above anatase, and hcp Co above bcc.", "r²SCAN+U can choose the wrong magnetic order, or give one to a crystal that really has none.", "A U can give moments to a compound with one d electron that really has none, as it does the metal SrVO₃, and VO₂, whose ions really pair."], "caution": "Some of these results are doubtful; see the notes after them.", "values": {"surface_energy_J_per_m2": 0.68, "ionisation_energy_eV": 6.37, "electron_affinity_eV": 3.84, "ionisation_energy_hse06_eV": 7.45, "electron_affinity_hse06_eV": 3.25, "gap_at_face_eV": 1.84, "filled_surface_states_above_valence_top_eV": 0.69, "tensile_surface_stress_averaged_over_directions_N_per_m": 0.5, "outer_atoms_move_out_from_slab_middle_A": {"O": -0.32}, "moment_within_spheres_of_topmost_atoms_μB": {"V": 0.73}, "their_moment_within_spheres_in_the_crystal_μB": {"V": 0.7}}, "structure": {"cell": {"a": 7.063, "c": 11.458}, "sites": [["Ba", "4d", 0, 0.5, 0.25], ["V", "4e", 0, 0, 0.1601], ["Si", "8h", 0.2586, 0.2918, 0], ["O", "4e", 0, 0, 0.3001], ["O", "8h", 0.2289, 0.5202, 0], ["O", "16i", 0.1623, 0.214, 0.1183]], "relaxed_in": "r²SCAN+U (U = 1 eV on V)", "starting_structure": "a calculated one from the Materials Project", "slab": {"atoms": 132, "thickness_A": 20.2, "surface_cell": {"a": 7.06, "b": 12.55, "gamma": 106.3}}}, "ground_state": {"method": "r²SCAN+U", "program": "dft", "energy_above_hull_meV_per_atom": 10, "magnetic_order": "antiferromagnetic"}, "notes_on_the_results": {"notes": ["Relaxing moves O atoms by up to 2.3 Å, so the values are of a face that has rearranged, and may no longer end as it was cut.", "In HSE06 the crystal and the slab may have their open shells in different states, so its band edges are less sure.", "In the slab's middle, the orbitals that have a U started from the crystal's own filling. Near its faces they went on from a thinner slab's, which had started from that too. The free atoms were slightly shaken. Some or all of the outer V ions ended in another filling than the crystal's. The outer ions' other fillings weren't searched, and one may lie lower.", "The remaining notes are on the crystal's structure and ground state.", "The crystal lies 10 meV per atom above another structure of this formula, one from the Materials Project in space group Cmcm."]}, "run_times": {"this_property": ["The learned potential PET-OMat, first guess at the structure, which DFT may not use (22 atoms): 10 s on 4 vCPUs (AMD EPYC).", "The learned potential PET-OMat, screening and relaxations of candidate slabs, 4 runs: from 4.8 min (at most 96 atoms, 1 face) to 20 min (at most 96 atoms, 8 faces) on 16 vCPUs (AMD EPYC), summing to 42 min.", "r²SCAN+U relaxation in a fixed cell, 8 runs (spin-polarised): from 24 s (22 atoms, 36 k-points, 6 steps) to 5.7 min (132 atoms, 6 k-points, cell with vacuum, 8 steps) on 16 vCPUs (AMD EPYC), summing to 18 min.", "r²SCAN+U single point, 3 runs (22 atoms, spin-polarised): from 43 s (36 k-points) to 54 s (45 k-points) on 4 vCPUs (AMD EPYC), summing to 2.5 min.", "r²SCAN+U single point, 7 runs (spin-polarised, cell with vacuum): from 23 s (44 atoms, 4 k-points) to 2.4 min (132 atoms, 6 k-points) on 16 vCPUs (AMD EPYC), summing to 6.9 min.", "r²SCAN+U single point with band energies, 2 runs (spin-polarised, cell with vacuum): 2.1 min (66 atoms, 9 k-points, bands at 20 k-points) and 7.4 min (132 atoms, 6 k-points, bands at 17 k-points) on 16 vCPUs (AMD EPYC).", "r²SCAN+U single point with band energies (22 atoms, 3×3×3 k-mesh, bands at 1 k-point, spin-polarised): 20 s on 4 vCPUs (AMD EPYC).", "HSE06 single point with band energies (22 atoms, 3×3×3 k-mesh, bands at 4 k-points, spin-polarised): 40 s on 16 vCPUs (AMD EPYC).", "HSE06 single point (44 atoms, 4 k-points, spin-polarised, cell with vacuum): 19 min on 16 vCPUs (AMD EPYC).", "HSE06 single point (88 atoms, 2 k-points, spin-polarised, cell with vacuum): 25 min on 32 vCPUs (AMD EPYC).", "Together these used 39 vCPU-hours.", "These runs were for 3 cuts of its faces together."]}}